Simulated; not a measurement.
{"formula": "WCo3", "space_group": "Pmmn", "property": "Bader charges", "method": {"name": "r²SCAN, with Bader's analysis of the density", "program": "our DFT code", "known_error": "In our tests on over 100 crystals, our DFT code's and VASP's mean charges of an element differed by 0.01 e in the median, and by about 0.3 e at most, in perchlorates, where our DFT code's match a calculation with all the electrons."}, "notes": ["Sites are numbered by element in the order of the structure's list, and are given only where an element's atoms differ by 0.05 e or more.", "A Bader charge is not an oxidation state: in a salt it's usually smaller, and in an alloy it also counts how the atoms share the space.", "Our own script averages the atoms' charges, and gives any maximum of the density on a bond between two like atoms of a non-metal or metalloid to those atoms.", "Electrons between the atoms, as in an electride, count as an atom's unless the density has a maximum there.", "The values leave out spin–orbit coupling.", "The remaining notes are on the crystal's structure and ground state.", "r²SCAN puts the magnetic metals Cr, Fe and Co too low in energy beside many of their compounds, so one that has been made can seem unstable, most of all where that element is among its competing phases.", "r²SCAN can give a metal moments that are too large, or that the real one lacks, and can choose the wrong order."], "values": {"mean_charges_e": {"W": 0.67, "Co": -0.22}, "charges_of_unlike_sites_e": {"Co1": -0.15, "Co2": -0.26}, "mean_basin_volumes_Å3": {"W": 13.7, "Co": 10.9}}, "structure": {"origin_choice": 2, "cell": {"a": 4.128, "b": 5.124, "c": 4.39}, "sites": [["W", "2a", 0.25, 0.25, 0.1619], ["Co", "2b", 0.25, 0.75, 0.1828], ["Co", "4e", 0.25, -0.0024, 0.6645]], "relaxed_in": "r²SCAN", "starting_structure": "a calculated one from the Alexandria database"}, "ground_state": {"method": "r²SCAN", "program": "our DFT code", "energy_above_hull_meV_per_atom": 105, "magnetic_order": "antiferromagnetic"}, "notes_on_the_results": {"notes": ["The remaining notes are on the crystal's structure and ground state.", "Another structure of this formula, a measured one (COD 1524836) in space group P6_3/mmc, lies 17 meV per atom below the crystal."]}, "run_times": {"this_property": ["Our DFT code, r²SCAN single point with Bader charges (16 atoms, 448 k-points, spin-polarised): 52 s on 16 vCPUs (AMD EPYC)."]}}